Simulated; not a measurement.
{"formula": "CuMgRhO4", "space_group": "Imma", "property": "band gap", "method": {"name": "HSE06, without phonons or spin–orbit coupling", "program": "dft", "known_error": "In our tests on nine magnetic oxides of copper, HSE06's gap was always wider than the measured one, by 1.4 eV on average."}, "notes": ["Coordinates of k are in the reciprocal axes of the conventional cell.", "The remaining notes are on the crystal's structure and ground state.", "r²SCAN binds monovalent Cu in oxides too weakly against divalent Cu and the metal, by about 0.1 eV for each Cu atom in our test against measurement. So it makes Cu₂O unstable against CuO and Cu, though the real one is stable.", "Without a U, r²SCAN can turn an insulating oxide or halide with moments into a metal.", "r²SCAN can give a metal moments that are too large, or that the real one lacks, and can choose the wrong order."], "caution": "Some of these results are doubtful; see the notes after them.", "values": {"band_gap_eV": 0.22, "gap_type": "direct", "valence_top_at": "zone-boundary point k = (0, 0, 1)", "conduction_bottom_at": "zone-boundary point k = (0, 0, 1)", "least_direct_gap_eV": 0.22}, "structure": {"cell": {"a": 5.895, "b": 6.03, "c": 8.42}, "sites": [["Cu", "4c", 0.25, 0.25, 0.25], ["Mg", "4e", 0, 0.25, 0.6293], ["Rh", "4a", 0, 0, 0], ["O", "8h", 0, 0.0232, 0.2401], ["O", "8i", 0.2291, 0.25, 1.0103]], "relaxed_in": "r²SCAN", "starting_structure": "a calculated one from the Alexandria database"}, "ground_state": {"method": "r²SCAN", "program": "dft", "energy_above_hull_meV_per_atom": 64, "band_gap_eV": 0.0, "magnetic_order": "ferromagnetic", "kind_of_order_is_decided_in_this_method": false}, "notes_on_the_results": {"notes": ["Both edges belong to the minority spin.", "HSE06 can hold up moments and open a false gap in a compound of a 4d or 5d metal that is really a metal, as many ruthenates and molybdates are.", "The remaining notes are on the crystal's structure and ground state.", "The crystal's relaxation moved far from the starting structure.", "The magnetic order is undecided, since the lowest states are too close to rank with confidence."]}, "run_times": {"this_property": ["HSE06 single point with band energies, 3 runs (14 atoms, 5×5×5 k-mesh, spin-polarised): from 58 s (bands at 4 k-points) to 83 s (bands at 14 k-points) on 16 vCPUs (AMD EPYC), summing to 3.4 min.", "PBEsol+U single point, 6 runs (14 atoms, 16 k-points, spin-polarised): 5 to 9 s each on 4 vCPUs (AMD EPYC), summing to 44 s.", "PBEsol+U search for the lowest filling of the orbitals (14 atoms, 16 k-points, spin-polarised, light settings): 16 s on 4 vCPUs (AMD EPYC).", "Together these used 59 vCPU-minutes."]}}